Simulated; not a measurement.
{"formula": "Y3Sc", "space_group": "Pmm2", "property": "relaxed structure and formation energy", "method": {"name": "r²SCAN", "program": "dft", "known_error": "On alloys and other crystals with few anions or none in our tests, it missed measured formation enthalpies by 0.05 eV per atom and volumes by 1.5% on average. Its competing phases and elements may have used any of our builds. Put on one zero, their energies agreed within 0.13 meV per atom in nine of ten, but about one magnetic run in fifty ended in another state."}, "notes": ["A learned potential took the relaxation's first steps, and DFT finished it. No distortion of lower symmetry was looked for, except any that an order of spins or orbitals brings, so the crystal may be unstable against one.", "The hull is built from a list of measured and predicted phases of these elements, in the same method. Most of those were relaxed by a learned potential and then loosely by DFT, which in a few left the potential's cell as it was.", "In our tests the cohesive energies of 22 transition metals missed by 0.4 eV per atom on average, and a compound carries its elements' errors in proportion.", "The states at the Fermi level are averaged over about 0.1 eV.", "A label such as Y1 counts that element's sites, in the structure's order.", "The formation energy is relative to hcp Y (ferromagnetic in r²SCAN, unlike the real metal; the moments lower that metal by about 40 meV per Y atom) and hcp Sc (ferromagnetic in r²SCAN, unlike the real metal; the moments lower that metal by about 40 meV per Sc atom).", "r²SCAN can give a metal moments that are too large, or that the real one lacks, and can choose the wrong order."], "values": {"formation_energy_eV_per_atom": 0.035, "energy_above_hull_meV_per_atom": 35, "cohesive_energy_eV_per_atom": 4.06, "band_gap_eV": 0.0, "states_at_fermi_level_per_eV_per_atom": 0.89, "unenhanced_sommerfeld_coefficient_mJ_per_K2_per_mol_of_atoms": 2.09, "density_g_per_cm3": 4.11, "volume_Å3_per_atom": 31.48, "magnetic_order": "ferromagnetic", "kind_of_order_is_decided_in_this_method": true, "net_moment_μB_per_formula_unit": 2.73, "dimensions_of_bonding": 3, "is_polar": true, "nearest_neighbours_Å": {"Y–Sc": 3.5, "Y–Y": 3.5}, "neighbours": {"Y1": "8 Y at 3.50 to 3.61 Å and 4 Sc at 3.52 Å [anticuboctahedron]", "Y2": "8 Y (4 at 3.54, 2 at 3.55 and 2 at 3.56 Å) and 4 Sc (2 at 3.54 and 2 at 3.57 Å) [anticuboctahedron]", "Y3": "2 Sc at 3.50 Å and 10 Y at 3.50 to 3.61 Å [anticuboctahedron]", "Sc": "10 Y at 3.50 to 3.57 Å and 2 Sc at 3.56 Å [anticuboctahedron]"}, "lowest_mixture_of_other_formulas": [{"formula": "Y", "share_of_atoms": 0.75}, {"formula": "Sc", "share_of_atoms": 0.25}], "energy_above_that_mixture_meV_per_atom": 35}, "structure": {"cell": {"a": 3.564, "b": 5.735, "c": 6.161}, "sites": [["Y", "1a", 0, 0, 0], ["Y", "1b", 0, 0.5, 0.3399], ["Y", "1c", 0.5, 0, 0.5104], ["Sc", "1d", 0.5, 0.5, 0.8369]], "relaxed_in": "r²SCAN", "before_relaxation": {"source": "a calculated one from the Alexandria database", "space_group": "Pmm2", "cell": {"a": 3.578, "b": 5.533, "c": 6.177}, "sites": [["Y", "1a", 0, 0, 0], ["Y", "1b", 0, 0.5, 0.3401], ["Y", "1c", 0.5, 0, 0.5085], ["Sc", "1d", 0.5, 0.5, 0.8354]]}}, "notes_on_the_results": {"notes": ["Another structure of this formula, one built by analogy with a form of Ho₃Sc, in space group P6_3/mmc, lies 12 meV per atom below the crystal. That structure has a formation energy of 0.023 eV per atom and 31.4 Å³ per atom, and is listed with 8 atoms in its primitive cell. On its own mesh of k-points, that structure's gap is zero in r²SCAN."]}, "run_times": {"relaxation_and_ground_state": ["The learned potential PET-MAD, first guess at the structure, which DFT may not use (4 atoms): 9 s on 4 vCPUs (AMD EPYC).", "r²SCAN single point, 23 runs: from 13 s (4 atoms, 72 k-points, spin-polarised) to 1.7 min (8 atoms, 210 k-points, spin-polarised, light settings) on 4 vCPUs (Intel Xeon), summing to 16 min.", "r²SCAN single point, 16 runs (8 atoms, spin-polarised, light settings): from 9 s to 30 s (both of those: 192 k-points) on 16 vCPUs, summing to 4.5 min.", "r²SCAN relaxation, 8 runs (spin-polarised): from 14 s (4 atoms, 320 k-points, 5 steps) to 85 s (8 atoms, 832 k-points, 5 steps) on 16 vCPUs, summing to 6.5 min.", "r²SCAN single point with band energies (4 atoms, 1,664 k-points, bands at 305 k-points, spin-polarised): 38 s on 16 vCPUs (Intel Xeon).", "Together these used 4.2 vCPU-hours."]}}